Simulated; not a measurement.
{"material": "amorphous In₀.₉P₀.₁O₁.₆ on Si", "family": "amorphous insulators on silicon, germanium and other cubic channels", "design": {"channel": "Si", "host": "In", "guest": "P", "share": 0.1, "nitrogen": 0}, "what": "one periodic stack of amorphous In₀.₉P₀.₁O₁.₆ and Si(001), with two interfaces", "formula": "In45O96P5Si88", "method": "A stack is periodic, with two abrupt interfaces on Si(001), and has no native oxide, interlayer, hydrogen or fixed charge. The insulator has just enough extra anions to take the electrons of the faces' cut bonds. The insulator was melted and quenched between the faces by the learned potential PET-MAD, with every mass set to 25 u, under restraints that keep the channel whole, its back bonds free of anions, the anions apart and the film unpolarised. Then r²SCAN relaxed it for up to about eight steps at one k-point, with the channel's inner planes held, and lined up the two sides by the potentials at their atoms. The insulator's edges are medians over 6 cells of the glass alone, which PET-MAD quenched and r²SCAN relaxed. They are from PBE0 with 1/ε∞ of exact exchange, in one snapshot of PET-MAD's zero-point and 300 K vibrations. The channel's edges are HSE06's at r²SCAN's lattice, with the valence edge raised as spin–orbit coupling raises r²SCAN's. The code is our DFT code, but for the channel's lattice and spin–orbit shift and the glass's ε∞, which are VASP's.", "check_against_measurements": {"summary": "This method failed its check, against internal photoemission from one group on 12 channels and photoemission from seven groups on silicon. Between channels, a change in the insulator's conduction edge over the channel's valence edge was 0.68 eV off (root mean square), where 0.5 was allowed and predicting no change gives 0.70. A change of insulator was 0.69 eV off for electrons, against 0.64, and 0.87 for holes, against 0.92. Without silica, both were about twice as far off as predicting no change. Against internal photoemission, the conduction edges of insulators other than silica lay 0.5 eV too low on silicon, on average, and 0.5 eV too high on germanium. Barriers for holes were 0.7 eV too high on average, and Al₂O₃'s and HfO₂'s on silicon 0.9 to 2.3 eV too high. Nine of the alloy channels weren't compared, SiGe among them. The channel's gap, which the barrier for electrons subtracts, is unchecked, as are the density, the permittivity and the bonds.", "properties": {}}, "caveats": ["The potential feels no long-range field, and it sets where the ions near the interface end up, and so the interface's dipole. Melting eight pairs again in r²SCAN moved their mean barriers by up to 0.7 eV, and the standard errors leave that out.", "A stack has a gap if r²SCAN gives it over 0.3 eV at its one k-point. The others are averaged in, and the mean is unsound if they are the majority.", "By our own rule, a cell is partly crystallised if its cations' strongest Bragg peak is over half a perfect crystal's. Glassy ones have 0.15 to 0.4 of it, and some lie between.", "The hybrid's gaps of these glasses can miss those of real films by about 2 eV either way. Silica's is 9.9 eV against a measured 8.9 (Afanas'ev and Stesmans, 2000)."], "this_stack": {"electron_barrier_ev": null, "hole_barrier_ev": null, "r2scan_gap_at_one_k_point_ev": 0.043}, "mean_of_all_stacks": {"electron_barrier_ev": null, "hole_barrier_ev": null, "percent_with_a_gap": 20.0}, "partly_crystallised": false, "strongest_bragg_peak_of_the_cations": 0.29, "mean_atom_of_the_channel_faces": {"bonds_to_insulator_anions": 2.125, "bonds_to_insulator_cations": 0.0, "bonds_along_the_face": 0.0, "share_with_under_four_bonds": 0.0}, "largest_force_left_ev_angstrom": 0.334, "quench_ps": 14.7, "structure_from_learned_potential": {"lattice_angstrom": [[10.88, 0.0, 0.0], [0.0, 10.88, 0.0], [0.0, 0.0, 33.119]], "sites_fractional": [["Si", 0.9987, 0.9709, 0.427], ["Si", 0.2804, 0.2483, 0.4129], ["Si", 0.0268, 0.5148, 0.4116], ["Si", 0.2252, 0.729, 0.4129], ["Si", 0.52, 0.0236, 0.413], ["Si", 0.6965, 0.2556, 0.4078], ["Si", 0.4651, 0.4763, 0.412], ["Si", 0.7885, 0.762, 0.417], ["Si", 0.1327, 0.3663, 0.3723], ["Si", 0.3827, 0.1203, 0.3673], ["Si", 0.1203, 0.88, 0.3739], ["Si", 0.3685, 0.6256, 0.3715], ["Si", 0.6025, 0.3879, 0.3649], ["Si", 0.8576, 0.15, 0.3724], ["Si", 0.6335, 0.8713, 0.3763], ["Si", 0.8836, 0.6252, 0.3706], ["Si", 0.0001, 0.2532, 0.3298], ["Si", 0.2478, 0.9981, 0.33], ["Si", 0.0022, 0.7534, 0.3292], ["Si", 0.2489, 0.4978, 0.3292], ["Si", 0.4967, 0.2484, 0.3256], ["Si", 0.7505, 0.9983, 0.3316], ["Si", 0.5027, 0.7515, 0.3321], ["Si", 0.7512, 0.5033, 0.3296], ["Si", 0.125, 0.125, 0.2874], ["Si", 0.375, 0.375, 0.2874], ["Si", 0.125, 0.625, 0.2874], ["Si", 0.375, 0.875, 0.2874], ["Si", 0.625, 0.125, 0.2874], ["Si", 0.875, 0.375, 0.2874], ["Si", 0.625, 0.625, 0.2874], ["Si", 0.875, 0.875, 0.2874], ["Si", 0.0, 0.0, 0.2464], ["Si", 0.25, 0.25, 0.2464], ["Si", 0.0, 0.5, 0.2464], ["Si", 0.25, 0.75, 0.2464], ["Si", 0.5, 0.0, 0.2464], ["Si", 0.75, 0.25, 0.2464], ["Si", 0.5, 0.5, 0.2464], ["Si", 0.75, 0.75, 0.2464], ["Si", 0.125, 0.375, 0.2053], ["Si", 0.375, 0.125, 0.2053], ["Si", 0.125, 0.875, 0.2053], ["Si", 0.375, 0.625, 0.2053], ["Si", 0.625, 0.375, 0.2053], ["Si", 0.875, 0.125, 0.2053], ["Si", 0.625, 0.875, 0.2053], ["Si", 0.875, 0.625, 0.2053], ["Si", 0.0, 0.25, 0.1642], ["Si", 0.25, 0.0, 0.1642], ["Si", 0.0, 0.75, 0.1642], ["Si", 0.25, 0.5, 0.1642], ["Si", 0.5, 0.25, 0.1642], ["Si", 0.75, 0.0, 0.1642], ["Si", 0.5, 0.75, 0.1642], ["Si", 0.75, 0.5, 0.1642], ["Si", 0.125, 0.125, 0.1232], ["Si", 0.375, 0.375, 0.1232], ["Si", 0.125, 0.625, 0.1232], ["Si", 0.375, 0.875, 0.1232], ["Si", 0.625, 0.125, 0.1232], ["Si", 0.875, 0.375, 0.1232], ["Si", 0.625, 0.625, 0.1232], ["Si", 0.875, 0.875, 0.1232], ["Si", 0.0088, 0.9924, 0.0829], ["Si", 0.2505, 0.2532, 0.0812], ["Si", 0.0012, 0.4996, 0.0818], ["Si", 0.2496, 0.7497, 0.0801], ["Si", 0.4975, 0.0044, 0.081], ["Si", 0.7479, 0.2503, 0.081], ["Si", 0.4976, 0.4984, 0.0807], ["Si", 0.7495, 0.7509, 0.0839], ["Si", 0.1313, 0.3841, 0.04], ["Si", 0.3762, 0.1316, 0.0381], ["Si", 0.1303, 0.8748, 0.0361], ["Si", 0.3629, 0.615, 0.0391], ["Si", 0.6219, 0.3731, 0.0376], ["Si", 0.8822, 0.1195, 0.0457], ["Si", 0.627, 0.8767, 0.0431], ["Si", 0.8737, 0.6271, 0.0433], ["Si", 0.0189, 0.2315, 0.0047], ["Si", 0.2336, 0.0312, 0.9949], ["Si", 0.9764, 0.7632, 0.9993], ["Si", 0.2629, 0.4845, 0.9811], ["Si", 0.4754, 0.2757, 0.993], ["Si", 0.7776, 0.9793, 0.0037], ["Si", 0.517, 0.7281, 0.0064], ["Si", 0.7295, 0.5263, 0.0017], ["In", 0.2338, 0.5157, 0.8032], ["O", 0.5399, 0.491, 0.9004], ["O", 0.3006, 0.5941, 0.9496], ["O", 0.3623, 0.0692, 0.5403], ["P", 0.8777, 0.1107, 0.7693], ["In", 0.0331, 0.4334, 0.534], ["O", 0.4745, 0.7485, 0.8889], ["O", 0.2222, 0.3351, 0.7832], ["In", 0.4058, 0.7113, 0.6333], ["O", 0.0116, 0.6957, 0.9584], ["In", 0.0758, 0.9279, 0.7147], ["O", 0.232, 0.8436, 0.7467], ["In", 0.3648, 0.5777, 0.8911], ["O", 0.1975, 0.4777, 0.8707], ["O", 0.2808, 0.5715, 0.6573], ["O", 0.4741, 0.3633, 0.796], ["O", 0.1265, 0.8862, 0.8273], ["O", 0.8766, 0.8729, 0.9899], ["O", 0.8401, 0.7554, 0.595], ["O", 0.5295, 0.5242, 0.4519], ["In", 0.9215, 0.2734, 0.4635], ["In", 0.719, 0.5679, 0.906], ["In", 0.0334, 0.055, 0.851], ["In", 0.781, 0.8582, 0.8727], ["O", 0.5361, 0.0826, 0.7072], ["O", 0.8397, 0.1676, 0.5101], ["O", 0.7324, 0.0505, 0.9642], ["O", 0.5979, 0.9604, 0.622], ["O", 0.9288, 0.2171, 0.7432], ["O", 0.898, 0.2639, 0.5958], ["O", 0.3654, 0.3735, 0.9807], ["O", 0.68, 0.7749, 0.9232], ["O", 0.376, 0.6223, 0.8292], ["O", 0.9408, 0.7706, 0.8461], ["O", 0.7461, 0.3381, 0.4464], ["In", 0.2242, 0.7094, 0.5123], ["O", 0.6183, 0.6258, 0.9928], ["O", 0.7912, 0.3807, 0.6872], ["In", 0.8558, 0.1449, 0.9294], ["O", 0.6335, 0.1685, 0.5917], ["In", 0.1643, 0.6089, 0.5989], ["O", 0.2843, 0.5728, 0.7403], ["O", 0.3079, 0.1042, 0.6292], ["O", 0.7363, 0.0985, 0.7596], ["O", 0.9861, 0.9501, 0.66], ["O", 0.249, 0.1647, 0.451], ["In", 0.3846, 0.7382, 0.7326], ["O", 0.7193, 0.6702, 0.8514], ["O", 0.5417, 0.5967, 0.6126], ["O", 0.6208, 0.6026, 0.5301], ["O", 0.6461, 0.8948, 0.831], ["In", 0.6732, 0.6725, 0.7361], ["O", 0.2703, 0.7828, 0.4563], ["O", 0.5457, 0.9555, 0.9118], ["O", 0.598, 0.5531, 0.7859], ["O", 0.1249, 0.622, 0.4264], ["O", 0.519, 0.156, 0.8553], ["In", 0.1286, 0.2726, 0.7269], ["O", 0.9041, 0.5191, 0.8813], ["O", 0.8837, 0.8751, 0.4301], ["O", 0.2869, 0.2981, 0.6886], ["O", 0.1076, 0.4181, 0.5946], ["In", 0.4783, 0.5014, 0.5591], ["O", 0.5327, 0.343, 0.6774], ["O", 0.9748, 0.4552, 0.453], ["O", 0.3693, 0.3659, 0.4245], ["P", 0.5438, 0.8203, 0.9218], ["O", 0.0676, 0.9956, 0.4694], ["In", 0.9064, 0.7701, 0.6547], ["In", 0.5751, 0.3087, 0.8896], ["In", 0.6655, 0.2305, 0.704], ["O", 0.7743, 0.4734, 0.6128], ["O", 0.8873, 0.141, 0.8151], ["In", 0.6392, 0.4867, 0.6554], ["O", 0.4175, 0.085, 0.7826], ["O", 0.1246, 0.134, 0.9877], ["O", 0.9391, 0.11, 0.4154], ["In", 0.8712, 0.4216, 0.7437], ["In", 0.9642, 0.1093, 0.627], ["O", 0.7365, 0.787, 0.6887], ["In", 0.3477, 0.2324, 0.8207], ["In", 0.5907, 0.0539, 0.8049], ["O", 0.0601, 0.2478, 0.6601], ["O", 0.3755, 0.3518, 0.5895], ["O", 0.5409, 0.7905, 0.764], ["O", 0.7595, 0.6828, 0.4563], ["P", 0.0838, 0.7589, 0.8412], ["O", 0.0129, 0.5992, 0.6426], ["O", 0.0697, 0.2711, 0.5052], ["O", 0.8346, 0.6086, 0.7578], ["P", 0.6929, 0.062, 0.6156], ["In", 0.876, 0.3301, 0.8525], ["In", 0.2905, 0.0009, 0.4821], ["O", 0.0743, 0.6195, 0.5397], ["O", 0.2099, 0.8909, 0.5277], ["In", 0.0645, 0.5767, 0.9149], ["In", 0.2542, 0.9693, 0.5843], ["In", 0.7646, 0.6034, 0.569], ["O", 0.7574, 0.2662, 0.8954], ["O", 0.8369, 0.4581, 0.5274], ["In", 0.9429, 0.4036, 0.6393], ["O", 0.0434, 0.441, 0.7159], ["O", 0.7423, 0.1075, 0.6576], ["In", 0.2243, 0.2844, 0.6228], ["In", 0.3577, 0.1127, 0.6894], ["O", 0.9508, 0.9934, 0.7615], ["O", 0.013, 0.2226, 0.8842], ["O", 0.1405, 0.4314, 0.9532], ["O", 0.2907, 0.0062, 0.9505], ["In", 0.6039, 0.9193, 0.6843], ["O", 0.7824, 0.4929, 0.9579], ["O", 0.0149, 0.7504, 0.7082], ["O", 0.616, 0.138, 0.424], ["O", 0.1999, 0.1069, 0.8287], ["O", 0.9372, 0.4225, 0.8034], ["In", 0.699, 0.5155, 0.4788], ["O", 0.3336, 0.2506, 0.8875], ["O", 0.1444, 0.725, 0.8809], ["O", 0.6762, 0.3897, 0.8333], ["O", 0.479, 0.7954, 0.9625], ["O", 0.3236, 0.6122, 0.5563], ["O", 0.8082, 0.0167, 0.5935], ["O", 0.901, 0.9924, 0.8911], ["O", 0.4297, 0.8381, 0.6803], ["In", 0.1251, 0.6029, 0.6982], ["In", 0.0148, 0.0917, 0.5238], ["O", 0.4546, 0.9742, 0.4528], ["In", 0.7605, 0.2882, 0.5538], ["O", 0.521, 0.2218, 0.9489], ["In", 0.5456, 0.7164, 0.8245], ["In", 0.8776, 0.6, 0.8193], ["In", 0.4627, 0.2093, 0.5601], ["O", 0.5317, 0.5949, 0.6999], ["P", 0.6044, 0.4137, 0.7939], ["In", 0.3897, 0.4556, 0.6992], ["In", 0.8661, 0.8751, 0.5448], ["In", 0.1658, 0.313, 0.9042], ["O", 0.0934, 0.6563, 0.8088], ["O", 0.6775, 0.3522, 0.759], ["O", 0.9415, 0.27, 0.9657], ["O", 0.1962, 0.0841, 0.7271], ["O", 0.5807, 0.3442, 0.5368], ["O", 0.2459, 0.7934, 0.6121], ["In", 0.2546, 0.9868, 0.7846], ["O", 0.0912, 0.0746, 0.5802], ["In", 0.4155, 0.0936, 0.9142]]}, "structure_after_r2scan": {"lattice_angstrom": [[10.88, 0.0, 0.0], [0.0, 10.88, 0.0], [0.0, 0.0, 33.119]], "sites_fractional": [["Si", 0.9965, 0.9706, 0.4252], ["Si", 0.277, 0.2529, 0.4111], ["Si", 0.0268, 0.5137, 0.4128], ["Si", 0.223, 0.7295, 0.4116], ["Si", 0.5156, 0.0267, 0.4124], ["Si", 0.6956, 0.254, 0.4062], ["Si", 0.4645, 0.4761, 0.4092], ["Si", 0.7863, 0.7613, 0.417], ["Si", 0.1296, 0.368, 0.3717], ["Si", 0.3801, 0.1224, 0.3664], ["Si", 0.1189, 0.8799, 0.3729], ["Si", 0.367, 0.6273, 0.3707], ["Si", 0.6024, 0.3869, 0.3635], ["Si", 0.8551, 0.1499, 0.3702], ["Si", 0.6304, 0.8715, 0.3768], ["Si", 0.8814, 0.6227, 0.3714], ["Si", 0.9992, 0.2524, 0.3292], ["Si", 0.2475, 0.9981, 0.3294], ["Si", 0.0004, 0.7508, 0.3293], ["Si", 0.2481, 0.4982, 0.3289], ["Si", 0.4961, 0.2473, 0.325], ["Si", 0.7495, 0.9971, 0.3316], ["Si", 0.5025, 0.7519, 0.3316], ["Si", 0.7515, 0.5028, 0.3291], ["Si", 0.125, 0.125, 0.2874], ["Si", 0.375, 0.375, 0.2874], ["Si", 0.125, 0.625, 0.2874], ["Si", 0.375, 0.875, 0.2874], ["Si", 0.625, 0.125, 0.2874], ["Si", 0.875, 0.375, 0.2874], ["Si", 0.625, 0.625, 0.2874], ["Si", 0.875, 0.875, 0.2874], ["Si", 0.0, 0.0, 0.2464], ["Si", 0.25, 0.25, 0.2464], ["Si", 0.0, 0.5, 0.2464], ["Si", 0.25, 0.75, 0.2464], ["Si", 0.5, 0.0, 0.2464], ["Si", 0.75, 0.25, 0.2464], ["Si", 0.5, 0.5, 0.2464], ["Si", 0.75, 0.75, 0.2464], ["Si", 0.125, 0.375, 0.2053], ["Si", 0.375, 0.125, 0.2053], ["Si", 0.125, 0.875, 0.2053], ["Si", 0.375, 0.625, 0.2053], ["Si", 0.625, 0.375, 0.2053], ["Si", 0.875, 0.125, 0.2053], ["Si", 0.625, 0.875, 0.2053], ["Si", 0.875, 0.625, 0.2053], ["Si", 0.0, 0.25, 0.1642], ["Si", 0.25, 0.0, 0.1642], ["Si", 0.0, 0.75, 0.1642], ["Si", 0.25, 0.5, 0.1642], ["Si", 0.5, 0.25, 0.1642], ["Si", 0.75, 0.0, 0.1642], ["Si", 0.5, 0.75, 0.1642], ["Si", 0.75, 0.5, 0.1642], ["Si", 0.125, 0.125, 0.1232], ["Si", 0.375, 0.375, 0.1232], ["Si", 0.125, 0.625, 0.1232], ["Si", 0.375, 0.875, 0.1232], ["Si", 0.625, 0.125, 0.1232], ["Si", 0.875, 0.375, 0.1232], ["Si", 0.625, 0.625, 0.1232], ["Si", 0.875, 0.875, 0.1232], ["Si", 0.0081, 0.9937, 0.0822], ["Si", 0.2553, 0.2492, 0.082], ["Si", 0.9989, 0.5022, 0.0819], ["Si", 0.2487, 0.7486, 0.0804], ["Si", 0.5016, 0.0012, 0.0813], ["Si", 0.75, 0.249, 0.0807], ["Si", 0.4986, 0.496, 0.0802], ["Si", 0.7508, 0.7497, 0.0831], ["Si", 0.1199, 0.3689, 0.0441], ["Si", 0.3808, 0.1276, 0.0392], ["Si", 0.129, 0.8711, 0.0367], ["Si", 0.3626, 0.615, 0.0388], ["Si", 0.6245, 0.3702, 0.0371], ["Si", 0.8811, 0.1191, 0.0435], ["Si", 0.6282, 0.8752, 0.0415], ["Si", 0.874, 0.6261, 0.0413], ["Si", 0.0274, 0.2221, 0.003], ["Si", 0.2418, 0.0202, 0.9984], ["Si", 0.978, 0.7625, 0.9981], ["Si", 0.2838, 0.4977, 0.9805], ["Si", 0.4762, 0.2723, 0.9943], ["Si", 0.7791, 0.9777, 0.0018], ["Si", 0.52, 0.7251, 0.005], ["Si", 0.7304, 0.5223, 0.0007], ["In", 0.2416, 0.5094, 0.7991], ["O", 0.5452, 0.4838, 0.8985], ["O", 0.3258, 0.5967, 0.9473], ["O", 0.353, 0.0585, 0.5367], ["P", 0.8707, 0.0985, 0.7663], ["In", 0.0133, 0.4427, 0.5261], ["O", 0.4795, 0.7409, 0.887], ["O", 0.2247, 0.332, 0.7803], ["In", 0.4018, 0.701, 0.6298], ["O", 0.0158, 0.6979, 0.9567], ["In", 0.0689, 0.9156, 0.7108], ["O", 0.2242, 0.8317, 0.7424], ["In", 0.368, 0.5674, 0.8884], ["O", 0.1979, 0.4607, 0.8771], ["O", 0.272, 0.5653, 0.6524], ["O", 0.4665, 0.3566, 0.8022], ["O", 0.1415, 0.8775, 0.8267], ["O", 0.8789, 0.8725, 0.988], ["O", 0.8471, 0.7357, 0.5894], ["O", 0.5328, 0.5261, 0.4481], ["In", 0.9208, 0.26, 0.4613], ["In", 0.7229, 0.5644, 0.9046], ["In", 0.0329, 0.0487, 0.8465], ["In", 0.7844, 0.8506, 0.8693], ["O", 0.5223, 0.0682, 0.7051], ["O", 0.8256, 0.1558, 0.5063], ["O", 0.7387, 0.052, 0.962], ["O", 0.5945, 0.9328, 0.6192], ["O", 0.9267, 0.2064, 0.7418], ["O", 0.8738, 0.2504, 0.5944], ["O", 0.3685, 0.3731, 0.9831], ["O", 0.6843, 0.7703, 0.921], ["O", 0.3735, 0.6186, 0.8275], ["O", 0.9469, 0.7662, 0.8415], ["O", 0.751, 0.3363, 0.4439], ["In", 0.2247, 0.7073, 0.5094], ["O", 0.6192, 0.6214, 0.9912], ["O", 0.78, 0.3606, 0.6856], ["In", 0.8673, 0.1349, 0.9264], ["O", 0.6237, 0.1431, 0.5895], ["In", 0.1553, 0.5956, 0.5958], ["O", 0.2787, 0.5617, 0.7359], ["O", 0.3209, 0.101, 0.6206], ["O", 0.7299, 0.0911, 0.7556], ["O", 0.9847, 0.9336, 0.6545], ["O", 0.2366, 0.171, 0.4487], ["In", 0.3783, 0.7275, 0.7299], ["O", 0.7234, 0.6643, 0.8489], ["O", 0.5333, 0.5795, 0.6084], ["O", 0.5975, 0.5902, 0.5271], ["O", 0.6475, 0.8907, 0.8284], ["In", 0.6671, 0.6574, 0.7335], ["O", 0.2703, 0.7852, 0.4547], ["O", 0.5459, 0.9496, 0.9098], ["O", 0.5924, 0.5426, 0.7861], ["O", 0.1249, 0.6216, 0.4269], ["O", 0.5077, 0.1558, 0.8591], ["In", 0.1248, 0.2614, 0.7267], ["O", 0.907, 0.514, 0.8799], ["O", 0.8817, 0.8752, 0.4287], ["O", 0.2692, 0.2907, 0.6835], ["O", 0.0844, 0.4139, 0.5863], ["In", 0.4598, 0.481, 0.5555], ["O", 0.5198, 0.3204, 0.6728], ["O", 0.9811, 0.45, 0.4549], ["O", 0.3677, 0.3681, 0.4233], ["P", 0.5473, 0.8144, 0.9199], ["O", 0.0627, 0.9982, 0.4679], ["In", 0.8972, 0.755, 0.6511], ["In", 0.5831, 0.3013, 0.891], ["In", 0.6548, 0.2124, 0.7028], ["O", 0.766, 0.4744, 0.6126], ["O", 0.8761, 0.1252, 0.8123], ["In", 0.6306, 0.4667, 0.6543], ["O", 0.4123, 0.0789, 0.7874], ["O", 0.1373, 0.127, 0.9891], ["O", 0.9369, 0.1094, 0.4133], ["In", 0.8622, 0.4066, 0.7417], ["In", 0.9448, 0.0966, 0.6257], ["O", 0.7272, 0.7681, 0.6843], ["In", 0.3275, 0.2222, 0.8236], ["In", 0.5872, 0.0561, 0.8084], ["O", 0.0451, 0.2397, 0.6549], ["O", 0.3498, 0.341, 0.5858], ["O", 0.5368, 0.7774, 0.7608], ["O", 0.7644, 0.6838, 0.4576], ["P", 0.0907, 0.7517, 0.8392], ["O", 0.0075, 0.5848, 0.6404], ["O", 0.0505, 0.2631, 0.5073], ["O", 0.8288, 0.5945, 0.7555], ["P", 0.6872, 0.0364, 0.6123], ["In", 0.8774, 0.3236, 0.8507], ["In", 0.2763, 0.0049, 0.4795], ["O", 0.0571, 0.6353, 0.535], ["O", 0.1901, 0.8855, 0.5255], ["In", 0.0666, 0.5718, 0.915], ["In", 0.2461, 0.9619, 0.5809], ["In", 0.7254, 0.6055, 0.5708], ["O", 0.7636, 0.2578, 0.8951], ["O", 0.8173, 0.4538, 0.5261], ["In", 0.9304, 0.3936, 0.6347], ["O", 0.0352, 0.4273, 0.7143], ["O", 0.732, 0.0828, 0.6554], ["In", 0.1919, 0.2622, 0.6117], ["In", 0.3535, 0.1164, 0.6823], ["O", 0.941, 0.9805, 0.757], ["O", 0.0112, 0.2137, 0.8803], ["O", 0.1505, 0.4466, 0.961], ["O", 0.3019, 0.9864, 0.9555], ["In", 0.5975, 0.9062, 0.6832], ["O", 0.7829, 0.4863, 0.9568], ["O", 0.0058, 0.7388, 0.7047], ["O", 0.6129, 0.1394, 0.4234], ["O", 0.1681, 0.1123, 0.8108], ["O", 0.9341, 0.4136, 0.8008], ["In", 0.6962, 0.5158, 0.4774], ["O", 0.2864, 0.2023, 0.8884], ["O", 0.1454, 0.7152, 0.8796], ["O", 0.6782, 0.3773, 0.8322], ["O", 0.485, 0.791, 0.9609], ["O", 0.3022, 0.5859, 0.549], ["O", 0.8034, 0.9984, 0.5901], ["O", 0.9066, 0.9816, 0.8882], ["O", 0.4249, 0.8216, 0.6771], ["In", 0.1152, 0.5895, 0.6962], ["In", 0.9919, 0.0792, 0.5264], ["O", 0.4431, 0.979, 0.4509], ["In", 0.7457, 0.2744, 0.5498], ["O", 0.5143, 0.2189, 0.9492], ["In", 0.5468, 0.7122, 0.8223], ["In", 0.8819, 0.593, 0.8165], ["In", 0.4478, 0.1891, 0.5663], ["O", 0.5274, 0.5736, 0.6973], ["P", 0.5966, 0.4032, 0.7948], ["In", 0.3771, 0.4427, 0.6928], ["In", 0.9414, 0.8192, 0.5392], ["In", 0.1472, 0.302, 0.9147], ["O", 0.1002, 0.6469, 0.8074], ["O", 0.6601, 0.3408, 0.758], ["O", 0.9783, 0.2613, 0.9582], ["O", 0.1918, 0.0733, 0.7197], ["O", 0.5632, 0.3233, 0.5387], ["O", 0.246, 0.7808, 0.6042], ["In", 0.2547, 0.9806, 0.7773], ["O", 0.094, 0.09, 0.5811], ["In", 0.4109, 0.0838, 0.9164]]}, "definitions": "The barrier for holes is the channel's valence edge less the insulator's, and that for electrons is the insulator's conduction edge less the channel's. By our own rule, the glass's valence edge passes over one filled level for every 20 anions, which in oxides usually puts it 0.2 to 0.7 eV under the highest, and with nitrogen can put it further. Its conduction edge passes over up to as many empty levels that are spread over fewer than ten atoms.", "notes_on_the_results": {"why_null": "Most of this design's stacks have no gap, so charge can cross their interfaces and pin the line-up. The mean barriers are left null, as are those of each stack with no gap."}, "run_times": ["r²SCAN and HSE06 on the channel's crystal in our DFT code (8 atoms): 26 s on 16 vCPUs (Intel Xeon).", "melt, quench and vibrations of the glass with PET-MAD, 6 runs (114 atoms): 1,797 to 3,970 s each on 4 vCPUs (AMD EPYC).", "r²SCAN relaxation of the glass in our DFT code, 6 runs (114 atoms): 369 to 705 s each on 16 vCPUs (AMD EPYC, Intel Xeon).", "levels of the glass in our DFT code, once with HSE06 and twice with dielectric-dependent PBE0, 6 runs (114 atoms): 285 to 582 s each on 16 vCPUs (AMD EPYC).", "melt and quench of the insulator on the channel with PET-MAD, 10 runs (234 atoms): 778 to 1,244 s each on 16 vCPUs (AMD EPYC).", "r²SCAN relaxation of the stack in our DFT code, 10 runs (234 atoms): 171 to 320 s each on 16 vCPUs (AMD EPYC, Intel Xeon)."]}